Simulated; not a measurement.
{"formula": "Tl5Np2Cl12", "space_group": "P1", "property": "relaxed structure and formation energy", "method": {"name": "r²SCAN+U (U = 1 eV on Np)", "program": "dft", "known_error": "On 18 oxides and halides of Np and Pu in our tests, each left out of the fit of its elements' energies, it missed measured formation enthalpies by 0.04 eV per atom on average, but, partly against estimated enthalpies, it put some halides 0.05 to 0.27 too low."}, "notes": ["A learned potential took the relaxation's first steps, and DFT finished it. No distortion of lower symmetry was looked for, except any that an order of spins or orbitals brings, so the crystal may be unstable against one.", "The values with spin–orbit coupling rest on a further run, with no atom moved and the spins started along c. All the others leave it out.", "The hull is built from a list of measured and predicted phases of these elements, in the same method. Most of those were relaxed by a learned potential and then loosely by DFT, which in a few left the potential's cell as it was.", "The energies of the metals with a U, and of O₂, F₂ and Cl₂, each have a shift that is fitted to measured formation enthalpies.", "In our tests on halides, partly against estimated enthalpies, the method favoured trivalent Np too much, by up to 0.25 eV per atom, which bears on the energy above the hull.", "A label such as Tl1 counts that element's sites, in the structure's order.", "The formation energy is relative to hcp Tl, Np's fitted energy and Cl₂'s fitted energy.", "Our list of phases has no other structure of this formula, so none was compared.", "The moments on neptunium are the spins alone, without the orbital moment, which opposes the spin and is usually as large or larger. The real moments on neptunium, and their order, may be quite different, or they may vanish.", "Neptunium has no stable isotope, so this crystal is radioactive.", "The formation energy isn't corrected for spin–orbit coupling.", "In our tests on NpO₂ and PuO₂, the gap in r²SCAN+U was 0.9 to 1.4 eV too narrow (against the measured gaps in McCleskey et al., J. Appl. Phys. 113, 013515, 2013).", "With spin–orbit coupling a gap in r²SCAN+U is usually too narrow, so it needn't be nearer the real one than the gap without.", "r²SCAN+U can choose the wrong magnetic order, or give one to a crystal that really has none.", "With a U, an order of the f orbitals can distort a crystal far more than it really does."], "caution": "Some of these results are doubtful; see the notes after them.", "structure": {"cell": {"a": 8.327, "b": 9.685, "c": 10.02, "alpha": 109.92, "beta": 90.08, "gamma": 115.13}, "sites": [["Tl", "1a", 0, 0, 0], ["Tl", "1a", 0.0412, 0.0983, 0.6147], ["Tl", "1a", 0.3243, 0.6494, 0.7371], ["Tl", "1a", 0.5897, 0.1988, 0.8516], ["Tl", "1a", 0.6497, 0.2908, 0.4645], ["Np", "1a", 0.0698, 0.6445, 0.2333], ["Np", "1a", 0.5726, 0.6461, 0.2378], ["Cl", "1a", 0.2034, 0.9258, 0.7718], ["Cl", "1a", 0.2235, 0.954, 0.2998], ["Cl", "1a", 0.2947, 0.6094, 0.0495], ["Cl", "1a", 0.3235, 0.6742, 0.4198], ["Cl", "1a", 0.4143, 0.3219, 0.1634], ["Cl", "1a", 0.4415, 0.366, 0.6933], ["Cl", "1a", 0.7212, 0.9289, 0.7675], ["Cl", "1a", 0.7476, 0.9694, 0.3062], ["Cl", "1a", 0.819, 0.6226, 0.0488], ["Cl", "1a", 0.848, 0.6719, 0.4227], ["Cl", "1a", 0.9086, 0.3346, 0.1652], ["Cl", "1a", 0.927, 0.373, 0.697]], "relaxed_in": "r²SCAN+U (U = 1 eV on Np)", "before_relaxation": {"source": "a calculated one from the Alexandria database", "space_group": "C2/m", "cell": {"a": 17.584, "b": 8.264, "c": 10.463, "beta": 109.37}, "sites": [["Tl", "2a", 0, 0, 0], ["Tl", "4i", 0.2815, 0, 0.1206], ["Tl", "4i", 0.3207, 0, 0.7335], ["Np", "4h", 0, 0.25, 0.5], ["Cl", "4i", 0.009, 0, 0.6753], ["Cl", "4i", 0.4924, 0, 0.3235], ["Cl", "8j", 0.1446, 0.2549, 0.0509], ["Cl", "8j", 0.1543, 0.2554, 0.5668]]}}, "values": {"formation_energy_eV_per_atom": -1.612, "energy_above_hull_meV_per_atom": 113, "band_gap_eV": 0.47, "gap_is_direct": true, "least_direct_gap_eV": 0.47, "density_g_per_cm3": 4.71, "volume_Å3_per_atom": 35.66, "magnetic_order": "ferromagnetic", "kind_of_order_is_decided_in_this_method": false, "net_moment_μB_per_formula_unit": 7.0, "band_gap_with_spin_orbit_eV": 0.32, "dimensions_of_bonding": 3, "is_polar": true, "nearest_neighbours_Å": {"Np–Cl": 2.54, "Tl–Cl": 2.92}, "neighbours": {"Tl1": "5 Cl (2 at 2.92 to 2.97 and 3 at 3.42 to 3.52 Å, the nearest two 86° apart) [2 more Cl at 3.75 to 3.78 Å]", "Tl2 and Tl4": "7 Cl at 3.05 to 3.61 Å", "Tl3": "6 Cl at 3.15 to 3.28 Å [TlCl₆ octahedron, angles 76 to 106°]", "Tl5": "3 Cl (1 at 2.92, 1 at 2.96 and 1 at 3.42 Å, the nearest two 86° apart) [TlCl₃, with angles of 82, 86 and 134°; 2 more Cl at 3.52 to 3.53 Å]", "Np1": "6 Cl (2 at 2.54, 2 at 2.67 and 2 at 2.68 Å) [NpCl₆ octahedron, angles 83 to 97°]", "Np2": "6 Cl at 2.65 to 2.82 Å [NpCl₆ octahedron, angles 78 to 102°]", "Cl1, Cl6, Cl7 and Cl12": "4 Tl at 2.92 to 3.30 Å", "Cl2, Cl5, Cl8 and Cl11": "1 Np at 2.54 to 2.66 Å and 2 Tl at 3.42 to 3.61 Å", "Cl3 and Cl4": "2 Np at 2.67 to 2.81 Å (99 to 100° apart) and 1 Tl at 3.27 to 3.28 Å", "Cl9 and Cl10": "2 Np at 2.68 to 2.82 Å (98° apart) and 2 Tl at 3.49 to 3.52 Å"}, "lowest_mixture_of_other_formulas": [{"formula": "Tl2NpCl6", "space_group": "P2_1/c", "share_of_atoms": 0.474, "formation_energy_eV_per_atom": -1.741, "structure_is_from": "Alexandria"}, {"formula": "Tl2NpCl5", "space_group": "Pnma", "share_of_atoms": 0.421, "formation_energy_eV_per_atom": -1.848, "structure_is_from": "Alexandria"}, {"formula": "TlCl", "space_group": "Cmcm", "share_of_atoms": 0.105, "formation_energy_eV_per_atom": -1.166, "structure_is_from": "the Materials Project"}], "energy_above_that_mixture_meV_per_atom": 113}, "notes_on_the_results": {"notes": ["The crystal's structure is within 0.1 Å of space group C2.", "The crystal's relaxation began in space group C2/m with 19 atoms in the primitive cell, and didn't keep that symmetry.", "Through its 3 to 7 Cl, each Tl shares edges with 2 to 6 Tl and 0 to 2 Np, and corners with 3 to 8 Tl and 0 to 4 Np. Through its 6 Cl, Np1 shares edges with 2 Tl and 2 Np, and corners with 4 Tl. Through its 6 Cl, Np2 shares edges with 2 Tl and 2 Np, and corners with 5 Tl.", "The magnetic order is undecided, since the lowest states are too close to rank with confidence.", "Occupations of the f shells' natural orbitals, out of 1 for each spin, with U = 1 eV on Np: Np1, majority 1.00 × 3, 0.20, 0.16, 0.13, 0.00 and minority 0.12, 0.09, 0.08, 0.03 × 2, 0.02, 0.00; Np2, majority 1.00 × 2, 0.99, 0.96, 0.05, 0.04, 0.01 and minority 0.05, 0.04, 0.03, 0.01 × 3, 0.00. These 5f orbitals are found without spin–orbit coupling, which would mix them, so the real states are combinations of them.", "The electrons with a U may settle in several states, and this is the lowest that a search found in this cell. The orbitals with a U have less symmetry than the starting structure, and the atoms were free to follow.", "The band gap is direct, at the zone-boundary point k = (0.5, 0, −0.5). Both edges of the gap belong to the majority spin. The valence bands are as high at the zone-boundary point k = (0, 0.5, 0), to within 0.01 eV. The conduction bands are as low at the zone-boundary point k = (0.5, −0.5, 0.5), to within 0.01 eV. Here k is in the reciprocal axes of the conventional cell.", "Spin–orbit coupling changes the gap by at most a third, and on average narrows the direct gaps by under a third of the least one, so the bands are taken not to be inverted by it."]}, "run_times": {"relaxation_and_ground_state": ["The learned potential PET-OMat, first guess at the structure, which DFT may not use (19 atoms): 12 s on 4 vCPUs (AMD EPYC).", "r²SCAN+U single point, 6 runs (19 atoms, spin-polarised): from 31 s (8 k-points, light settings) to 6.8 min (16 k-points) on 4 vCPUs, summing to 18 min.", "r²SCAN+U single point, 21 runs (spin-polarised): from 22 s (19 atoms, 24 k-points, light settings) to 3.9 min (19 atoms, 64 k-points) on 16 vCPUs, summing to 30 min.", "r²SCAN+U search for the lowest filling of the orbitals, 3 runs (19 atoms, spin-polarised, light settings): from 44 s (8 k-points) to 11 min (6 k-points) on 4 vCPUs, summing to 19 min.", "r²SCAN+U relaxation, 4 runs (spin-polarised): from 4.6 min (19 atoms, 64 k-points, 2 steps) to 35 min (19 atoms, 60 k-points, 20 steps) on 16 vCPUs, summing to 83 min.", "r²SCAN+U relaxation (19 atoms, 60 k-points, spin-polarised, 28 steps): 92 min on 32 vCPUs (Intel Xeon).", "r²SCAN+U relaxation, with its SCF unconverged (19 atoms, 60 k-points, spin-polarised, 8 steps): 52 min on 16 vCPUs (Intel Xeon).", "r²SCAN+U single point with band energies, 3 runs (19 atoms, spin-polarised): from 2.5 min (64 k-points, bands at 23 k-points) to 3.2 min (64 k-points, bands at 100 k-points) on 16 vCPUs, summing to 8.2 min.", "r²SCAN+U+SOC single point with band energies (19 atoms, 3×3×3 k-mesh, bands at 17 k-points): 31 min on 16 vCPUs (Intel Xeon).", "r²SCAN+U+SOC single point with band energies (19 atoms, 3×3×3 k-mesh, with a search for the band edges over many further k-points): 60 min on 32 vCPUs (Intel Xeon).", "Together these used 138 vCPU-hours."]}}